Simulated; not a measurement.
{"material": "amorphous SiO₂/largely crystalline HfO₂ with an oxide layer of 50% Ga and 50% Tc", "family": "dipole layers between amorphous silica and largely crystalline hafnia", "design": {"dopant": "Ga", "codopant": "Tc", "share": 50}, "added_cations_1e14_per_cm2": {"Ga": 3.63, "Tc": 3.63}, "method": "Learned potentials made this structure. NEP89 quenched the two films, and PET-MAD relaxed them, and then, with every mass set to 25 u, melted the middle of the stack at 5000 K, held it at 3200 K for 4.5 ps, cooled it to 1400 K in 9 ps and then to 100 K, and relaxed it. r²SCAN at 500 eV (PAW, Γ point, dipole correction) then relaxed it for up to 12 steps, towards 0.12 eV/Å. Atoms tagged 0 stayed where the potentials put them, and those tagged 2 moved as one body. The undoped stacks' and crystalline oxides' values were calculated beforehand in the DFT code, with the same PAW files. A threshold shift is the vacuum step of a blank, which is the same stack with a layer of HfO₂, less this stack's. In trials with Tc alone, no chain of bonds joined the silica to the hafnia in 8 of 11 cells. The shift of such a cell is that of two separate faces with the oxide between them, and not of a bonded gate stack.", "check_against_measurements": "This method missed its check: for six elements, differences between mean shifts were 0.32 V off, where 0.25 was allowed and predicting no change gives 0.44. That supports a large change's direction, and not its size. The other quantities are unchecked. No measured shift was compared for Ga. No measured shift was compared for Tc.", "limits": "There is no silicon channel, gate metal or fixed charge, and the layer was put at the interface by hand. The potentials have no explicit long-range electrostatics. PET-MAD's energies favour large dipoles more than r²SCAN's do, so it probably exaggerates differences between layers. The slab's free faces can set its gap. The melt's height is fixed by an assumed volume for each oxide, which the added thickness mostly repeats.", "note": "This is one small glass. Its step scatters from glass to glass by 0.6 to 1.2 V, depending on the layer, so only the mean of many is a prediction. A state's shares are as the DFT code divides it among the atoms, and another division would give other shares.", "zero_of_the_shifts": "The blank only adds HfO₂ to HfO₂, which should shift nothing, yet its vacuum step lies 0.26 ± 0.05 V from that of the stack with no layer, for an unknown cause. So the zero of these shifts is unsure by about that much, and those from the blank were mostly more negative than the measured ones. This layer's mean shift is negative from the blank and positive from the stack with no layer, so the calculation doesn't show which way it moves a threshold.", "threshold_shift_of_all_cells_V": {"mean": -0.066, "standard_error": 0.079, "cells": 108, "mean_from_the_stack_with_no_layer": 0.228}, "r2SCAN": {"vacuum_step_hafnia_less_silica_eV": -2.69, "slab_gap_eV": 0.221, "highest_filled_state_shares": {"Si": 0.04, "O": 0.95, "Hf": 0.0, "Ga": 0.02, "Tc": 0.0}, "lowest_empty_state_shares": {"Si": 0.0, "O": 0.5, "Hf": 0.03, "Ga": 0.0, "Tc": 0.47}, "threshold_shift_V": 2.069, "largest_force_left_eV_per_angstrom": 1.659, "dopants": {"Ga": {"effective_coordination_number": 3.69, "oxygen_bond_angstrom": 1.842, "share_of_its_oxygens_on_Si": 0.57, "share_of_its_oxygens_on_Hf": 0.36}, "Tc": {"effective_coordination_number": 4.31, "oxygen_bond_angstrom": 1.743, "share_of_its_oxygens_on_Si": 0.17, "share_of_its_oxygens_on_Hf": 0.5}}, "Si_O_Si_bridges": 42, "oxygens_on_one_Si": 12, "O_O_bonds": 0}, "structure_from_the_learned_potentials": {"cell_angstrom": [10.5, 10.5, 31.0], "elements": "Si O O Si Si O O O O Si O O O Si O Si O Si O O O O Si O Si Si Si Si O O Si O O O Si Si Si Si O O O O Si O O O Si O O O O O O O O Si O O O O O O O O O Si O Si O Si O Si O O O Hf O O Hf O Hf Hf Hf O O Hf Hf O Hf O O O Hf O Hf O O O O O Hf Hf O O Hf O Hf O O O O O O Hf Hf O O Hf O O O O O Hf O Hf O O O Hf O Hf O O O Hf Hf O O Hf O O O O Ga O O O Ga O O Tc O Ga Ga O O O O Tc O O Tc O O O Tc O O O O O", "tags": "0111101011101010110111000111001100110100100001010011111111011110001000012122112121212112222112111121222122111121111221221211222222122112121121211111111111111111111111111111", "positions_angstrom": [[6.169, 8.598, 8.659], [0.944, 0.228, 11.474], [9.629, 3.16, 9.775], [10.104, 10.015, 10.946], [8.735, 5.072, 13.344], [3.147, 6.063, 6.9], [2.697, 5.227, 11.495], [7.966, 6.501, 6.156], [5.427, 8.276, 10.024], [8.704, 7.9, 12.456], [2.467, 6.983, 14.279], [3.481, 0.656, 8.319], [7.155, 5.008, 13.682], [1.668, 5.991, 7.59], [7.402, 8.494, 13.269], [1.436, 3.488, 6.29], [2.32, 9.694, 13.409], [1.906, 0.569, 12.708], [7.749, 8.847, 8.85], [1.92, 4.329, 14.586], [5.011, 1.17, 10.339], [0.812, 7.206, 11.8], [9.06, 3.06, 6.636], [9.16, 4.525, 7.28], [2.323, 1.757, 8.507], [10.164, 4.009, 11.032], [5.813, 5.375, 14.446], [1.654, 6.294, 10.699], [2.502, 4.258, 5.277], [5.231, 5.897, 5.5], [8.906, 7.93, 9.518], [8.857, 4.544, 11.828], [0.892, 1.212, 9.028], [1.892, 6.64, 9.069], [4.631, 7.574, 11.189], [2.166, 5.762, 15.241], [6.396, 6.218, 6.643], [5.926, 8.269, 13.817], [6.425, 4.864, 7.581], [9.197, 1.808, 7.67], [9.159, 6.666, 13.404], [5.918, 7.503, 7.499], [6.14, 3.351, 7.004], [2.119, 2.193, 6.954], [5.834, 2.175, 8.073], [2.921, 2.694, 9.708], [3.899, 4.96, 5.927], [3.032, 7.7, 11.116], [10.445, 3.09, 5.696], [4.702, 3.563, 6.254], [4.891, 8.307, 12.621], [3.128, 1.461, 12.155], [0.455, 5.214, 10.377], [0.56, 3.085, 12.017], [5.158, 6.049, 11.262], [3.896, 2.192, 10.935], [4.68, 3.465, 11.501], [9.198, 0.654, 10.208], [7.493, 2.953, 6.121], [4.518, 5.016, 13.555], [8.336, 7.396, 10.957], [10.211, 8.856, 9.803], [1.286, 1.449, 14.044], [9.209, 6.753, 8.487], [0.376, 6.528, 6.669], [5.028, 0.92, 8.738], [9.515, 9.306, 12.298], [9.854, 1.72, 9.152], [5.696, 10.062, 8.238], [9.309, 6.097, 7.039], [1.32, 4.409, 7.65], [4.204, 4.926, 11.952], [7.253, 10.088, 23.905], [1.133, 6.161, 16.439], [1.999, 2.353, 25.67], [5.503, 3.724, 24.195], [5.844, 4.489, 15.813], [3.805, 2.322, 20.453], [3.755, 6.308, 25.298], [1.764, 1.168, 21.955], [2.002, 3.723, 24.198], [7.05, 10.435, 21.498], [9.002, 8.974, 24.198], [5.54, 3.848, 22.164], [5.505, 5.162, 25.721], [10.408, 1.832, 21.652], [0.274, 4.937, 21.13], [7.251, 7.562, 23.714], [0.255, 6.309, 25.298], [0.25, 7.561, 23.713], [9.002, 7.604, 25.671], [5.697, 8.504, 22.037], [1.071, 6.807, 18.256], [5.504, 10.413, 25.721], [3.887, 4.204, 21.394], [2.122, 8.984, 22.11], [3.053, 4.037, 18.302], [9.49, 3.65, 21.986], [2.0, 7.603, 25.673], [10.294, 8.003, 19.549], [2.002, 8.973, 24.199], [7.254, 6.309, 25.297], [3.747, 7.561, 23.714], [4.274, 6.016, 20.746], [0.253, 1.06, 25.296], [0.252, 10.087, 23.907], [0.195, 8.138, 21.628], [9.408, 6.457, 21.595], [5.545, 3.358, 18.191], [7.335, 8.759, 20.102], [0.249, 2.311, 23.711], [5.47, 0.808, 22.132], [7.812, 7.544, 17.842], [7.086, 9.572, 18.328], [3.479, 9.616, 18.082], [9.002, 10.412, 25.721], [3.746, 2.311, 23.712], [7.444, 7.344, 21.634], [0.254, 4.838, 23.908], [2.003, 10.412, 25.722], [6.356, 1.236, 16.491], [5.5, 2.354, 25.667], [9.088, 0.126, 18.406], [3.406, 7.75, 20.986], [2.005, 5.161, 25.723], [3.753, 1.06, 25.296], [9.0, 2.354, 25.667], [3.753, 4.837, 23.908], [5.5, 7.604, 25.669], [9.003, 3.725, 24.195], [6.489, 0.657, 19.508], [7.253, 1.06, 25.294], [3.752, 10.087, 23.908], [3.821, 9.708, 20.249], [1.522, 0.177, 18.74], [5.502, 8.975, 24.197], [3.538, 0.492, 21.806], [7.248, 2.313, 23.711], [8.628, 1.02, 21.518], [2.014, 2.341, 18.637], [9.004, 5.163, 25.721], [8.746, 8.857, 22.138], [7.254, 4.84, 23.905], [5.484, 6.009, 17.939], [5.13, 1.839, 19.194], [3.847, 2.764, 16.049], [3.746, 1.133, 18.199], [2.737, 7.791, 18.926], [1.821, 0.86, 15.707], [7.972, 4.784, 17.66], [7.187, 5.91, 20.125], [0.002, 9.774, 18.86], [5.624, 9.676, 14.676], [0.643, 3.366, 13.79], [2.088, 7.994, 12.827], [1.581, 6.705, 21.167], [5.802, 6.985, 14.78], [2.639, 9.927, 16.326], [7.997, 9.644, 16.248], [4.383, 4.059, 16.944], [9.589, 4.144, 14.342], [5.339, 9.16, 17.669], [7.123, 6.029, 18.371], [0.058, 10.05, 20.664], [3.548, 5.514, 16.206], [7.816, 1.057, 14.168], [6.976, 0.195, 15.321], [1.22, 2.078, 16.879], [0.397, 8.749, 17.454], [1.952, 4.085, 22.047], [0.318, 5.297, 19.192], [0.594, 2.736, 19.976]]}, "structure_after_r2SCAN": {"cell_angstrom": [10.5, 10.5, 31.0], "elements": "Si O O Si Si O O O O Si O O O Si O Si O Si O O O O Si O Si Si Si Si O O Si O O O Si Si Si Si O O O O Si O O O Si O O O O O O O O Si O O O O O O O O O Si O Si O Si O Si O O O Hf O O Hf O Hf Hf Hf O O Hf Hf O Hf O O O Hf O Hf O O O O O Hf Hf O O Hf O Hf O O O O O O Hf Hf O O Hf O O O O O Hf O Hf O O O Hf O Hf O O O Hf Hf O O Hf O O O O Ga O O O Ga O O Tc O Ga Ga O O O O Tc O O Tc O O O Tc O O O O O", "tags": "0111101011101010110111000111001100110100100001010011111111011110001000012122112121212112222112111121222122111121111221221211222222122112121121211111111111111111111111111111", "positions_angstrom": [[6.169, 8.598, 8.659], [0.889, 0.313, 11.566], [9.634, 3.169, 9.754], [10.097, 10.043, 10.968], [8.644, 5.036, 13.336], [3.147, 6.063, 6.9], [2.653, 5.33, 11.48], [7.966, 6.501, 6.156], [5.448, 8.269, 10.025], [8.761, 7.861, 12.448], [2.39, 7.128, 14.256], [3.481, 0.656, 8.319], [7.073, 5.056, 13.723], [1.668, 5.991, 7.59], [7.487, 8.41, 13.328], [1.436, 3.488, 6.29], [2.309, 9.812, 13.472], [1.886, 0.678, 12.77], [7.749, 8.847, 8.85], [1.756, 4.474, 14.646], [4.99, 1.212, 10.344], [0.812, 7.31, 11.768], [9.06, 3.06, 6.636], [9.16, 4.525, 7.28], [2.323, 1.757, 8.507], [10.084, 4.036, 11.02], [5.71, 5.439, 14.441], [1.567, 6.329, 10.676], [2.502, 4.258, 5.277], [5.231, 5.897, 5.5], [8.91, 7.939, 9.508], [8.745, 4.476, 11.83], [0.892, 1.212, 9.028], [1.892, 6.64, 9.069], [4.639, 7.698, 11.245], [2.068, 5.918, 15.226], [6.396, 6.218, 6.643], [5.987, 8.319, 13.819], [6.425, 4.864, 7.581], [9.197, 1.808, 7.67], [9.202, 6.59, 13.365], [5.918, 7.503, 7.499], [6.14, 3.351, 7.004], [2.119, 2.193, 6.954], [5.834, 2.175, 8.073], [2.902, 2.723, 9.691], [3.899, 4.96, 5.927], [3.059, 7.872, 11.159], [10.445, 3.09, 5.696], [4.702, 3.563, 6.254], [4.978, 8.515, 12.62], [3.101, 1.552, 12.166], [0.33, 5.294, 10.415], [0.54, 3.183, 12.014], [5.131, 6.164, 11.412], [3.875, 2.248, 10.921], [4.624, 3.557, 11.464], [9.189, 0.677, 10.23], [7.493, 2.953, 6.121], [4.415, 5.002, 13.582], [8.361, 7.388, 10.952], [10.202, 8.884, 9.819], [1.31, 1.62, 14.109], [9.209, 6.753, 8.487], [0.376, 6.528, 6.669], [5.028, 0.92, 8.738], [9.519, 9.303, 12.312], [9.854, 1.72, 9.152], [5.696, 10.062, 8.238], [9.309, 6.097, 7.039], [1.32, 4.409, 7.65], [4.145, 5.003, 11.964], [7.2, 10.144, 24.192], [1.059, 6.356, 16.454], [1.947, 2.408, 25.958], [5.451, 3.78, 24.483], [5.699, 4.614, 15.856], [3.68, 3.286, 20.282], [3.702, 6.363, 25.585], [1.861, 1.306, 21.906], [1.95, 3.778, 24.485], [6.909, 10.695, 21.711], [8.95, 9.03, 24.485], [5.478, 3.982, 22.452], [5.453, 5.218, 26.009], [10.387, 1.943, 21.924], [0.178, 4.985, 21.282], [7.199, 7.618, 24.001], [0.202, 6.365, 25.585], [0.198, 7.617, 24.001], [8.95, 7.66, 25.958], [5.769, 8.915, 22.381], [0.854, 6.942, 18.269], [5.452, 10.468, 26.008], [3.82, 4.579, 21.816], [2.078, 9.004, 22.368], [2.812, 4.301, 18.078], [9.45, 3.729, 22.272], [1.948, 7.658, 25.96], [10.264, 8.114, 19.789], [1.95, 9.029, 24.487], [7.202, 6.365, 25.584], [3.695, 7.617, 24.002], [4.332, 6.331, 21.024], [0.201, 1.116, 25.583], [0.2, 10.143, 24.195], [0.065, 8.185, 21.878], [9.292, 6.559, 21.775], [5.361, 3.519, 18.123], [7.242, 9.095, 20.347], [0.197, 2.366, 23.999], [5.184, 1.121, 21.936], [7.649, 7.918, 17.932], [6.993, 9.941, 18.523], [3.372, 9.85, 18.207], [8.95, 10.468, 26.009], [3.694, 2.366, 23.999], [7.361, 7.586, 21.854], [0.202, 4.894, 24.196], [1.951, 10.467, 26.009], [5.896, 1.871, 15.305], [5.448, 2.41, 25.954], [9.034, 0.313, 18.798], [3.112, 7.804, 20.924], [1.953, 5.217, 26.01], [3.701, 1.116, 25.583], [8.948, 2.41, 25.954], [3.701, 4.893, 24.195], [5.448, 7.659, 25.957], [8.951, 3.78, 24.483], [6.449, 1.031, 19.646], [7.201, 1.116, 25.582], [3.7, 10.142, 24.195], [3.678, 9.686, 20.424], [1.416, 0.346, 18.934], [5.45, 9.03, 24.484], [3.426, 0.278, 22.119], [7.196, 2.369, 23.998], [8.607, 1.125, 21.802], [1.96, 2.603, 18.934], [8.952, 5.218, 26.009], [8.71, 8.962, 22.412], [7.202, 4.895, 24.193], [5.347, 6.285, 18.043], [5.043, 2.217, 19.492], [3.606, 2.819, 16.046], [3.634, 1.322, 18.628], [2.535, 7.895, 18.921], [1.926, 1.312, 15.828], [7.828, 5.135, 17.805], [7.05, 6.293, 20.233], [-0.059, 9.91, 19.125], [5.77, 9.715, 14.734], [0.568, 3.458, 13.781], [2.078, 8.139, 12.781], [1.452, 6.729, 21.388], [5.692, 7.05, 14.759], [2.655, 10.314, 16.469], [7.661, 10.65, 16.589], [4.186, 4.159, 16.892], [9.453, 4.08, 14.348], [5.255, 9.488, 17.865], [6.971, 6.392, 18.48], [0.021, 10.132, 20.932], [3.498, 5.674, 16.121], [7.965, 0.894, 13.913], [6.88, 0.554, 15.084], [1.201, 2.279, 17.165], [0.102, 8.915, 17.658], [1.829, 4.198, 22.336], [0.259, 5.449, 19.33], [0.475, 2.943, 20.253]]}, "run_times": ["melt and quench of 2 cells with the learned potential PET-MAD, 64 runs (172 atoms): 3,094 to 6,171 s each on 4 vCPUs (AMD EPYC, Intel Xeon).", "r²SCAN relaxation, 128 runs (172 atoms): 133 to 1,219 s each on 16 vCPUs (AMD EPYC, Intel Xeon).", "HSE06 single point, 4 runs (172 atoms): 680 to 1,584 s each on 16 vCPUs (AMD EPYC, Intel Xeon)."]}